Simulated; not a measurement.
{"formula": "AgPb2NpS5", "space_group": "Cmc2_1", "property": "orbital make-up of the electronic states", "method": {"name": "r²SCAN+rVV10, with Löwdin's projections of the states", "program": "our DFT code", "known_error": "In our tests on 61 crystals, our DFT code and VASP agreed within 0.05 eV on a centre and 1 point on a share nine times in ten, but another choice of orbitals often changes a share by 10 to 60% of itself, and typically moves a centre by 0.1 eV, or by 0.3 for an early metal's d and 0.7 for a metal's p."}, "notes": ["Our DFT code projects the states on free atoms' orbitals, made orthogonal by Löwdin's method, and our own script averages over energy, so counts and shares are approximate.", "A shell's centre is the mean energy of the middle 80% of its filled states, over all its element's atoms, and its marks are the means around their 10% and 90% points. Its count includes its share of the bonds, so a formally empty shell has one too.", "Energies are from the valence-band top, and states are counted down to −12 eV, or −17 for Pb 6s, Pb 6p, Np 6d and S 3p. A shell may have gaps between its marks, so its centre is a mean and needn't be a level. Weight in a distant band can pull a mark far out, and the centre too.", "In reality the 5f states of Np are much changed by spin–orbit coupling and by correlation, which are left out, so their figures are only a rough guide.", "The shares of the highest filled and the lowest empty state are means over any states that are degenerate with them. Those within 0.3 eV can differ, since a flatter band nearby can outweigh that state.", "The rest of the states lies in shells that aren't named, such as most elements' outer s, or in no orbital, as between the atoms. Most metals' empty p shells aren't projected on, so their neighbours' counts and shares take in part of that weight.", "The d shell of Np is wide enough to take in part of the neighbours' states, so its weight in the filled states can be too high.", "These states are calculated without spin–orbit coupling, which would split Pb 6p.", "The remaining notes are on the crystal's structure and ground state.", "A partly filled 5f shell has several states in r²SCAN, and a calculation can end in one that is up to 0.1 eV per atom above the lowest, with another gap and another ranking of the magnetic orders.", "The ground state's moments on neptunium are the spins alone, without the orbital moments that spin–orbit coupling brings. The real moments on neptunium, and their order, may be quite different, or they may vanish.", "r²SCAN puts the filled 5f levels of neptunium too high and the empty ones too low, so the real gap may be much wider than r²SCAN's.", "r²SCAN+rVV10 can choose the wrong magnetic order, or give one to a crystal that really has none."], "caution": "The crystal's structure or ground state is in some doubt; see the notes after the results.", "structure": {"cell": {"a": 4.014, "b": 17.003, "c": 12.759}, "sites": [["Ag", "4a", 0, 0.0649, 0], ["Pb", "4a", 0, 0.3871, 0.1466], ["Pb", "4a", 0, 0.4019, 0.7842], ["Np", "4a", 0, 0.2854, 0.4201], ["S", "4a", 0, -0.001, 0.1713], ["S", "4a", 0, 0.1336, 0.441], ["S", "4a", 0, 0.2094, 0.0556], ["S", "4a", 0, 0.2275, 0.7815], ["S", "4a", 0, 0.4328, 0.3814]], "relaxed_in": "r²SCAN+rVV10", "starting_structure": "a calculated one from the Alexandria database"}, "values": {"filled_shells": {"Ag 4d": {"electrons_per_atom": 9.7, "centre_eV": -3.48, "lower_mark_eV": -4.5, "upper_mark_eV": -1.2}, "Pb 6s": {"electrons_per_atom": 1.9, "centre_eV": -6.96, "lower_mark_eV": -9.3, "upper_mark_eV": -1.5}, "Pb 6p": {"electrons_per_atom": 1.5, "centre_eV": null, "lower_mark_eV": null, "upper_mark_eV": -1.2}, "Np 6d": {"electrons_per_atom": 2.6, "centre_eV": null, "lower_mark_eV": null, "upper_mark_eV": -1.4}, "Np 5f": {"electrons_per_atom": 3.9, "centre_eV": -1.11, "lower_mark_eV": -2.4, "upper_mark_eV": -0.3}, "S 3p": {"electrons_per_atom": 4.5, "centre_eV": -2.37, "lower_mark_eV": -4.6, "upper_mark_eV": -0.7}}, "shares_within_0.3_eV_of_the_valence_band_top_percent": {"S 3p": 49, "Np 5f": 28, "Ag 4d": 11, "Pb 6s": 4, "Np 6d": 2, "Pb 6p": 2, "the rest": 3}, "shares_within_0.3_eV_of_the_conduction_band_bottom_percent": {"Np 5f": 70, "S 3p": 22, "Pb 6p": 2, "Ag 4d": 2, "Np 6d": 1, "the rest": 2}, "shares_of_the_highest_filled_state_percent": {"S 3p": 64, "Pb 6s": 14, "Ag 4d": 9, "Np 5f": 7, "Pb 6p": 4, "Np 6d": 1, "the rest": 1}, "shares_of_the_lowest_empty_state_percent": {"Np 5f": 61, "S 3p": 28, "Pb 6p": 5, "Ag 4d": 2, "the rest": 4}, "other_spins_edge_below_the_valence_band_top_eV": 0.06, "other_spins_edge_above_the_conduction_band_bottom_eV": 0.99, "top_and_bottom_have_opposite_spins": true}, "ground_state": {"method": "r²SCAN+rVV10", "program": "our DFT code", "energy_above_hull_meV_per_atom": 70, "magnetic_order": "ferromagnetic", "kind_of_order_is_decided_in_this_method": false}, "notes_on_the_results": {"notes": ["Part of Pb 6p lies far down, among the s bands, which pull its lower mark down to −12.3 eV, and can pull its centre too, which comes out at −4.08 eV, so neither is given as a value.", "Part of Np 6d lies far down, among the s bands, which pull its lower mark down to −12.4 eV, and can pull its centre too, which comes out at −4.73 eV, so neither is given as a value.", "The remaining notes are on the crystal's structure and ground state.", "The magnetic order is undecided, since the lowest states are too close to rank with confidence.", "The gap depends on the order: in r²SCAN+rVV10 and on the same k-points, another state, with opposed spins and no net moment, has a gap that is 0.07 eV wider."]}, "run_times": {"this_property": ["Our DFT code, r²SCAN+rVV10 single point with density of states (18 atoms, 192 k-points, 980-point k-mesh for the density of states, spin-polarised): 11 min on 16 vCPUs (Intel Xeon)."]}}